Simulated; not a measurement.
{"formula": "MnRh5In4", "space_group": "P4/mmm", "property": "orbital make-up of the electronic states", "method": {"name": "r²SCAN, with Löwdin's projections of the states", "program": "our DFT code", "known_error": "In our tests on 61 crystals, our DFT code and VASP agreed within 0.05 eV on a centre and 1 point on a share nine times in ten, but another choice of orbitals often changes a share by 10 to 60% of itself, and typically moves a centre by 0.1 eV, or by 0.3 for an early metal's d and 0.7 for a metal's p."}, "notes": ["Our DFT code projects the states on free atoms' orbitals, made orthogonal by Löwdin's method, and our own script averages over energy, so counts and shares are approximate.", "A shell's centre is the mean energy of the middle 80% of its filled states, over all its element's atoms, and its marks are the means around their 10% and 90% points. Its count includes its share of the bonds, so a formally empty shell has one too.", "Energies are from the Fermi level, and states are counted down to −12 eV, or −17 for In 5s and In 5p. A shell may have gaps between its marks, so its centre is a mean and needn't be a level. Weight in a distant band can pull a mark far out, and the centre too.", "Densities of states are of both spins, and are converged to about 5%, except beside narrow peaks and in dips. Those at the Fermi level are averaged over about 0.1 eV, so beside a steep edge they take in its tail.", "The rest of the states lies in shells that aren't named, such as most elements' outer s, or in no orbital, as between the atoms. Most metals' empty p shells aren't projected on, so their neighbours' counts and shares take in part of that weight.", "These states are calculated without spin–orbit coupling, which would split In 5p.", "The remaining notes are on the crystal's structure and ground state.", "r²SCAN can give a metal moments that are too large, or that the real one lacks, and can choose the wrong order."], "structure": {"cell": {"a": 3.179, "c": 15.816}, "sites": [["Mn", "1a", 0, 0, 0], ["Rh", "1d", 0.5, 0.5, 0.5], ["Rh", "2h", 0.5, 0.5, 0.0937], ["Rh", "2h", 0.5, 0.5, 0.2967], ["In", "2g", 0, 0, 0.192], ["In", "2g", 0, 0, 0.3976]], "relaxed_in": "r²SCAN", "starting_structure": "a calculated one from the Alexandria database"}, "values": {"filled_shells": {"Mn 3d": {"electrons_per_atom": 5.4, "centre_eV": -2.74, "lower_mark_eV": -4.4, "upper_mark_eV": -1.0}, "Rh 4d": {"electrons_per_atom": 8.5, "centre_eV": -2.54, "lower_mark_eV": -4.5, "upper_mark_eV": -1.1}, "In 5s": {"electrons_per_atom": 1.0, "centre_eV": -7.0, "lower_mark_eV": -9.2, "upper_mark_eV": -4.1}, "In 5p": {"electrons_per_atom": 2.0, "centre_eV": -4.2, "lower_mark_eV": -7.8, "upper_mark_eV": -1.5}}, "states_at_the_fermi_level_per_eV_per_atom": 0.25, "mean_states_per_eV_per_atom_in_ranges_from_the_fermi_level": {"−1.5 to 0 eV": 0.64, "−0.3 to 0 eV": 0.22, "0 to 0.3 eV": 0.45, "0 to 1.5 eV": 0.43}, "shares_at_the_fermi_level_percent": {"Rh 4d": 62, "In 5p": 22, "Mn 3d": 5, "In 5s": 1, "the rest": 9}, "states_at_the_fermi_level_per_eV_per_atom_of_its_element": {"Mn 3d": 0.13, "Rh 4d": 0.31, "In 5s": 0.009, "In 5p": 0.14}}, "ground_state": {"method": "r²SCAN", "program": "our DFT code", "energy_above_hull_meV_per_atom": 17, "magnetic_order": "ferromagnetic"}, "notes_on_the_results": {"notes": ["Within 1.5 eV of the Fermi level the density of states, per eV and atom and averaged over about 0.1 eV, is highest (1.65) at the lower end of that range. Within 1.5 eV of the Fermi level it is lowest (0.22) at −0.10 eV."]}, "run_times": {"this_property": ["Our DFT code, r²SCAN single point with density of states (10 atoms, 363 k-points, 2,205-point k-mesh for the density of states, spin-polarised): 42 s on 16 vCPUs (AMD EPYC)."]}}